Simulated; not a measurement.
{"subject": "InAs with Cd on 3.12% of the In sites (5.6×10²⁰ cm⁻³)", "series": ["Dopants on 3.12% of the In sites of InAs (5.6×10²⁰ cm⁻³)", "Cd on In in InAs"], "host": {"name": "InAs", "space_group": "F-43m", "conventional_vectors_ang": {"a": [6.082, 0.0, 0.0], "b": [0.0, 6.082, 0.0], "c": [0.0, 0.0, 6.082]}, "about": "Its lattice was relaxed beforehand in our DFT code, with r²SCAN+rVV10.", "conduction_edge_at": "Γ", "valence_edge_at": "Γ"}, "cell": {"about": "One neutral dopant in a periodic cell with the undoped lattice, so the dopants form an ordered array, all of them substitutional, with no pairs, clusters or compensating defects. It doesn't show whether so much can be dissolved, or how much of it would be active in a real sample. In particular, one neutral dopant can't form a negative DX centre by taking another's electron.", "formula": "In31As32Cd", "nearest_dopants_apart_ang": 12.2, "vectors_ang": [[12.165, 0.0, 0.0], [0.0, 12.165, 0.0], [0.0, 0.0, 12.165]]}, "structure": {"method": "r²SCAN in VASP 6.6.1 (our patched build), on a k-mesh of 3×3×3, through Γ, with our own optimiser. PBEsol first relaxed 6 starts with no symmetry in a cell of 64 atoms: the dopant on its site, with its neighbours moved out or in, with a bond broken in either of two ways, and shaken. r²SCAN then relaxed the lowest few there, each with the symmetry that it nearly had, and the best once more with no symmetry and a bond stretched. A form with less symmetry is taken only if it's lower by about 0.03 eV. In r²SCAN, a dopant whose valence differs from the replaced atom's began with a moment, and unless one is given lost it, or was lower without it. A hybrid's own relaxation, which wasn't run, might trap a carrier that this leaves free.", "site": "In site, beside 4 As", "point_group": "-43m", "keeps_the_site's_symmetry": true, "dopant's_move_ang": 0.0, "bonds_ang": ["As 2.622", "As 2.622", "As 2.622", "As 2.622"], "the_replaced_atom's_bonds_ang": ["As 2.634", "As 2.634", "As 2.634", "As 2.634"], "atoms_near_the_dopant_ang": ["Cd 0.000 0.000 0.000", "As 1.514 1.514 1.514", "As 1.514 -1.514 -1.514", "As -1.514 1.514 -1.514", "As -1.514 -1.514 1.514"]}, "lattice_strain": {"method": "r²SCAN in VASP 6.6.1 (our patched build): the doped cell's stress, less the undoped cell's and corrected for the plane waves' cutoff and the forces left on its atoms, over the host's stiffness. This is the strain that would free the cell, to first order, averaged over the dopant's orientations. It includes the free carriers' own effect. The bands below are at the undoped lattice, and the gap's further change is the undoped host's under this strain, in r²SCAN.", "known_error": "Against measured lattices, for 17 dopants in Si, Ge, diamond, GaAs, GaSb and two oxides, the median error in the strain over the dopants' density was 0.25 Å³, or 9%, with every sign right, which passed our check. In those oxides, Nb's in SrTiO₃ was 1% too large, and Sn's in In₂O₃ 37% too small. It has no layered host.", "mean_linear_strain_percent": -0.03, "linear_strain_over_the_dopants'_density_ang3": -0.54, "gap's_further_change_eV": 0.005}, "bands": {"method": "Each method is a self-consistent run in VASP 6.6.1 (our patched build) on the structure above, with a Gaussian smearing of 0.08 eV and no spin–orbit coupling. Our own script unfolds its orbitals by projecting them on the host's Bloch states. A doped cell's band edge is where most of the weight of the host's edge state has gone, so the dopant's own states may lie in the gap beyond it. Where the dopant splits degenerate states, an edge or valley is the mean of those that fold onto one k-point of the cell. Changes are from the same cell with no dopant, and an edge's own shift is against the mean potential at the cores of the host's atoms beyond the dopant's neighbours. A share on an atom is that of the weight within all the atoms' spheres. Carriers count as free where over half of their orbital (or 35%, if that gives a whole number of them) lies on the host's few states nearest the edge, or nearly all on its nearest dozen, and the edge itself holds some. Two filled orbitals that share one such state evenly count as one. The plane waves reach 330 eV, with the PAW files As_GW, Cd_GW and In_d_GW. The undoped host's Fermi surface for that many carriers comes from fine k-meshes of its primitive cell, in the same method, at 0 K, and gives the rigid bands' values. The unfolded band's shift and slope at 4 pairs of k-points then give the values with the dopant, and those with the same carriers in a uniform background in its place. Those points lie away from the array's Bragg planes, on HSE06's surface for the nearest of 0.5, 1, 2 or 3 carriers in the cell. An ordered array also slows an orbital just by mixing in the host's states that it folds nearby, as a random alloy wouldn't. So the slope is divided by that which the same mixture of up to 14 of the nearest would have in the rigid bands. The Fermi level and the edges keep the array's repulsion between those states, except among nearly level ones, whose mean is taken. The optical mass is ne²/ε₀ωp², with ωp unscreened, so a measured plasma edge lies lower by about √ε∞. It has no enhancement by phonons. None of these functionals has the carriers' dynamical screening, which narrows a real doped crystal's gap, and only the hybrid has part of their exchange. The absorption edge is the lowest vertical transition that the carriers don't block, whether or not it's allowed, with no excitons or band tails. The band that holds no carriers is taken to shift as its edge does. The array folds host states near the valence edge onto each other, and the dopant's self-consistent potential mixes them. The scattering potential is the root-mean-square matrix element between those that first become nearly level, about 0.24 eV from the edge and 0.52 Å⁻¹ apart, times the cell's volume. Where a second band is nearly level at the same wavevector, the mean includes the element with it too, which may be zero by symmetry. In the Born approximation the rate of scattering between them goes as its square. It isn't a mobility, and says nothing of scattering between other states. It's left out where the dopant mixes them strongly with further levels.", "known_error": "The masses missed our check against measured plasma energies: for 10 pairs of host and dopant, HSE06's median error was 32%, and the meta-GGAs' 19 to 34%. In HSE06, Mo in In₂O₃ got no mass, and counts as a miss. P in Ge was within 1%, Sn in In₂O₃ about 10% too light, C in GaAs 45% too heavy, and Nb in SrTiO₃ 65% too light. Two labs' masses for Al in ZnO themselves differ by a factor of 1.8. The rise of the absorption edge, or of the Fermi level over the valence edge, missed our check: for 10 donors in oxides and GaN, HSE06's was always above the measured one, by a median of 0.24 eV, or 82%, and the meta-GGAs' by 0.23 to 0.29 eV. It had the right order in 39 of the 41 pairs of one lab's samples that differ by over 0.05 eV. The gap's narrowing by carriers missed our check: for Si in β-Ga₂O₃ and Zn in GaAs, HSE06 gave only about 12% of that inferred from measurements, and the meta-GGAs about 5%. In our tests on F in ZnO and Al in Si, a cutoff of 620 eV with finer grids moved the meta-GGAs' change of gap, Fermi level and mass by at most 1%. For Al in 54 atoms of Si, a finer k-mesh moved HSE06's by 3%, 1% and under 1%. The array's shape matters. For 147 dopants in two shapes of cell, scaled to one concentration, r²SCAN's change of gap differed by a median of 0.012 eV (28% of it), and for one in ten by over 0.04 eV, or more than its own size. Between two shapes of cell, for 120 donors and acceptors in r²SCAN, the dopant's effect on the Fermi level differed by a median of 0.006 eV (2% of its depth), and for one in ten by over 0.04 eV (9%). Its effect on the mass differed by under 4% of the mass for nine in ten. ", "HSE06, a screened hybrid": {"k_mesh": "2×2×2, shifted off Γ", "spin": "It was run without spin.", "outcome": "Each dopant gives 1 free hole to the host's valence band, or 5.6×10²⁰ cm⁻³.", "undoped_gap_eV": 0.381, "gap_change_eV": -0.015, "conduction_edge": {"shift_eV": 0.069, "weight_kept_percent": 99, "on_the_dopant_percent": 1.1}, "valence_edge": {"shift_eV": 0.083, "weight_kept_percent": 98, "on_the_dopant_percent": 1.7}, "free_holes": {"with_the_dopant": {"fermi_level_below_the_valence_edge_eV": 0.187, "fermi_level_below_the_conduction_edge_eV": 0.553, "absorption_edge's_rise_eV": 0.346, "optical_mass_in_electron_masses": 0.441, "unscreened_plasma_energy_eV": 1.32}, "undoped_in_a_uniform_background": {"gap_change_eV": -0.008, "fermi_level_below_the_valence_edge_eV": 0.193, "absorption_edge's_rise_eV": 0.359, "optical_mass_in_electron_masses": 0.44, "unscreened_plasma_energy_eV": 1.32}, "undoped_with_rigid_bands": {"fermi_level_below_the_valence_edge_eV": 0.19, "absorption_edge's_rise_eV": 0.364, "optical_mass_in_electron_masses": 0.442, "unscreened_plasma_energy_eV": 1.32, "states_at_the_fermi_level_per_eV_cm3": 4.5e+21}}, "band_at_the_fermi_surface": {"slope_over_the_undoped_band's": 1.0, "at_each_pair_of_k_points": [1.01, 1.0, 1.0, 1.0], "with_only_the_seven_nearest_put_down_to_the_array": 0.99, "with_the_array's_own_slowing": 0.97, "weight_kept_percent": 95, "on_the_dopant_percent": 2.1, "mostly_in_its_shell": "p", "on_the_replaced_atom_when_undoped_percent": 0.8}, "scattering_potential_for_holes_eV_ang3": 50.0}, "r²SCAN, a meta-GGA": {"k_mesh": "6×6×6, shifted off Γ", "spin": "It was run without spin.", "outcome": "Each dopant gives 1 free hole to the host's valence band, or 5.6×10²⁰ cm⁻³.", "gap_change_eV": 0.001, "conduction_edge": {"shift_eV": 0.068, "weight_kept_percent": 99, "on_the_dopant_percent": 1.1}, "valence_edge": {"shift_eV": 0.067, "weight_kept_percent": 98, "on_the_dopant_percent": 1.9}, "free_holes": {"with_the_dopant": {"fermi_level_below_the_valence_edge_eV": 0.175, "fermi_level_below_the_conduction_edge_eV": 0.305, "absorption_edge's_rise_eV": 0.349, "optical_mass_in_electron_masses": 0.467, "unscreened_plasma_energy_eV": 1.28}, "undoped_in_a_uniform_background": {"gap_change_eV": 0.01, "fermi_level_below_the_valence_edge_eV": 0.181, "absorption_edge's_rise_eV": 0.364, "optical_mass_in_electron_masses": 0.466, "unscreened_plasma_energy_eV": 1.28}, "undoped_with_rigid_bands": {"fermi_level_below_the_valence_edge_eV": 0.182, "absorption_edge's_rise_eV": 0.354, "optical_mass_in_electron_masses": 0.463, "unscreened_plasma_energy_eV": 1.29, "states_at_the_fermi_level_per_eV_cm3": 4.7e+21}, "rigid_bands'_change_with_spin_orbit_coupling": {"fermi_level's_depth_eV": 0.095, "optical_mass_percent": 25}}, "band_at_the_fermi_surface": {"slope_over_the_undoped_band's": 0.99, "at_each_pair_of_k_points": [1.0, 0.99, 0.99, 0.99], "with_only_the_seven_nearest_put_down_to_the_array": 0.98, "with_the_array's_own_slowing": 0.95, "weight_kept_percent": 95, "on_the_dopant_percent": 2.3, "mostly_in_its_shell": "p", "on_the_replaced_atom_when_undoped_percent": 0.8}, "scattering_potential_for_holes_eV_ang3": 49.0}, "TASK, a meta-GGA made for band gaps": {"k_mesh": "6×6×6, shifted off Γ", "spin": "It was run without spin.", "outcome": "Each dopant gives 1 free hole to the host's valence band, or 5.6×10²⁰ cm⁻³.", "gap_change_eV": 0.0, "conduction_edge": {"shift_eV": 0.074, "weight_kept_percent": 99, "on_the_dopant_percent": 1.2}, "valence_edge": {"shift_eV": 0.073, "weight_kept_percent": 98, "on_the_dopant_percent": 1.9}, "free_holes": {"with_the_dopant": {"fermi_level_below_the_valence_edge_eV": 0.18, "fermi_level_below_the_conduction_edge_eV": 0.834, "absorption_edge's_rise_eV": 0.344, "optical_mass_in_electron_masses": 0.456, "unscreened_plasma_energy_eV": 1.3}, "undoped_in_a_uniform_background": {"gap_change_eV": 0.012, "fermi_level_below_the_valence_edge_eV": 0.187, "absorption_edge's_rise_eV": 0.362, "optical_mass_in_electron_masses": 0.454, "unscreened_plasma_energy_eV": 1.3}, "undoped_with_rigid_bands": {"fermi_level_below_the_valence_edge_eV": 0.188, "absorption_edge's_rise_eV": 0.351, "optical_mass_in_electron_masses": 0.451, "unscreened_plasma_energy_eV": 1.3, "states_at_the_fermi_level_per_eV_cm3": 4.5e+21}}, "band_at_the_fermi_surface": {"slope_over_the_undoped_band's": 0.99, "at_each_pair_of_k_points": [0.99, 0.99, 0.99, 0.99], "with_only_the_seven_nearest_put_down_to_the_array": 0.98, "with_the_array's_own_slowing": 0.95, "weight_kept_percent": 94, "on_the_dopant_percent": 2.5, "mostly_in_its_shell": "d", "on_the_replaced_atom_when_undoped_percent": 0.8}, "scattering_potential_for_holes_eV_ang3": 54.0}, "LAK, a meta-GGA made for gaps and bonding": {"k_mesh": "6×6×6, shifted off Γ", "spin": "It was run without spin.", "outcome": "Each dopant gives 1 free hole to the host's valence band, or 5.6×10²⁰ cm⁻³.", "gap_change_eV": -0.01, "conduction_edge": {"shift_eV": 0.065, "weight_kept_percent": 99, "on_the_dopant_percent": 1.1}, "valence_edge": {"shift_eV": 0.074, "weight_kept_percent": 98, "on_the_dopant_percent": 2.1}, "free_holes": {"with_the_dopant": {"fermi_level_below_the_valence_edge_eV": 0.168, "fermi_level_below_the_conduction_edge_eV": 0.746, "absorption_edge's_rise_eV": 0.314, "optical_mass_in_electron_masses": 0.485, "unscreened_plasma_energy_eV": 1.26}, "undoped_in_a_uniform_background": {"gap_change_eV": 0.005, "fermi_level_below_the_valence_edge_eV": 0.175, "absorption_edge's_rise_eV": 0.335, "optical_mass_in_electron_masses": 0.483, "unscreened_plasma_energy_eV": 1.26}, "undoped_with_rigid_bands": {"fermi_level_below_the_valence_edge_eV": 0.176, "absorption_edge's_rise_eV": 0.331, "optical_mass_in_electron_masses": 0.481, "unscreened_plasma_energy_eV": 1.26, "states_at_the_fermi_level_per_eV_cm3": 4.9e+21}}, "band_at_the_fermi_surface": {"slope_over_the_undoped_band's": 0.99, "at_each_pair_of_k_points": [1.0, 0.99, 0.99, 0.99], "with_only_the_seven_nearest_put_down_to_the_array": 0.97, "with_the_array's_own_slowing": 0.95, "weight_kept_percent": 94, "on_the_dopant_percent": 2.6, "mostly_in_its_shell": "p", "on_the_replaced_atom_when_undoped_percent": 0.8}, "scattering_potential_for_holes_eV_ang3": 53.0}}, "run_times": ["PBEsol relaxation of a doped cell in VASP, 6 runs (64 atoms): 191 to 654 s each on 8 vCPUs (AMD EPYC, Intel Xeon).", "r²SCAN relaxation of a doped cell in VASP, 2 runs (64 atoms): 878 to 2,952 s each on 32 vCPUs (AMD EPYC).", "r²SCAN bands of the doped cell in VASP (64 atoms): 1,109 s on 32 vCPUs (AMD EPYC).", "r²SCAN stress of the doped cell in VASP (64 atoms): 1,923 s on 32 vCPUs (AMD EPYC).", "r²SCAN stress of the undoped cell in VASP (64 atoms): 1,193 s on 32 vCPUs (AMD EPYC).", "r²SCAN bands of the undoped cell in VASP (64 atoms): 1,081 s on 32 vCPUs (AMD EPYC).", "r²SCAN bands of the undoped cell with carriers in a uniform background in VASP (64 atoms): 1,328 s on 32 vCPUs (AMD EPYC).", "TASK bands of the doped cell in VASP (64 atoms): 1,341 s on 32 vCPUs (AMD EPYC).", "TASK bands of the undoped cell in VASP (64 atoms): 1,298 s on 32 vCPUs (AMD EPYC).", "TASK bands of the undoped cell with carriers in a uniform background in VASP (64 atoms): 1,175 s on 32 vCPUs (AMD EPYC).", "LAK bands of the doped cell in VASP (64 atoms): 1,489 s on 32 vCPUs (AMD EPYC).", "LAK bands of the undoped cell in VASP (64 atoms): 1,475 s on 32 vCPUs (AMD EPYC).", "LAK bands of the undoped cell with carriers in a uniform background in VASP (64 atoms): 1,280 s on 32 vCPUs (AMD EPYC).", "HSE06 bands of the doped cell in VASP (64 atoms): 7,518 s on 32 vCPUs (AMD EPYC).", "HSE06 bands of the undoped cell in VASP (64 atoms): 7,566 s on 32 vCPUs (AMD EPYC).", "HSE06 bands of the undoped cell with carriers in a uniform background in VASP (64 atoms): 8,562 s on 32 vCPUs (AMD EPYC)."]}